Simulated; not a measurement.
{"formula": "Pt4SeS3", "space_group": "P-4m2", "property": "phonon spectrum", "method": {"name": "harmonic phonons by finite displacements in r²SCAN", "program": "The DFT code for the forces and phonopy 4.13 for the interpolation, with our own scripts for the force constants and sums", "known_error": "In our tests of r²SCAN on insulators without moments, the highest optical frequency at Γ, without any longitudinal shift, was typically 1.3% from the measured one (91 crystals) and the entropy at 298 K 1.2% (62), with nine in ten within about 6 and 4%, but one soft polar mode was 30% too low."}, "notes": ["The force constants are from frozen waves at 6 distinct wavevectors, on a superlattice that is at least 7 Å across.", "The LO–TO splitting is from Born charges and ε∞ found by perturbation theory with r²SCAN.", "On a superlattice under 10 Å across the displacements may be off by 5% or more, since it has few of the long waves on which they rest.", "The sums over the modes are given whether or not the crystal survives to each temperature, and leave out anharmonicity and thermal expansion.", "An instability between the calculated wavevectors could be missed, as could a weak one to a uniform strain.", "The Debye temperature is that of a Debye spectrum with the same mean frequency, and can lie far from the usual one, which rests on the sound waves.", "The dispersion's lines are in the reciprocal axes of the conventional cell, and run from Γ up to the wave that doubles the primitive cell. A point with * is interpolated, which is least sure for the lowest branches, and can make a real mode imaginary. At ζ = 0 the longitudinal modes have their shift for that direction. On a superlattice under 10 Å across, a low mode with * can be off by half or more, as one was in our test of HfVGe.", "The values leave out spin–orbit coupling."], "structure": {"cell": {"a": 3.536, "c": 12.395}, "sites": [["Pt", "2g", 0, 0.5, 0.1331], ["Pt", "2g", 0, 0.5, 0.6221], ["Se", "1a", 0, 0, 0], ["S", "1d", 0, 0, 0.5], ["S", "2e", 0, 0, 0.2556]], "relaxed_in": "r²SCAN", "starting_structure": "a calculated one from the Materials Project"}, "values": {"has_imaginary_modes": false, "highest_frequency_cm-1": 460, "optical_frequencies_at_gamma_cm-1": [31, 31, 90, 90, 104, 104, 125, 127, 162, 237, 237, 286, 326, 326, 348, 348, 386, 386, 407, 431, 460], "frequencies_at_zone_boundary_cm-1": {"Z": [19, 19, 21, 21, 70, 72, 96, 96, 100, 100, 154, 156, 237, 237, 286, 321, 321, 357, 357, 383, 383, 408, 433, 458], "M": [36, 80, 81, 120, 124, 124, 140, 140, 159, 172, 176, 184, 248, 248, 259, 344, 344, 365, 372, 372, 388, 398, 398, 419], "X": [36, 46, 69, 83, 95, 107, 108, 113, 119, 144, 175, 178, 235, 250, 275, 331, 335, 348, 372, 380, 390, 406, 416, 437], "A": [46, 57, 105, 111, 126, 126, 138, 138, 159, 172, 177, 183, 248, 248, 260, 344, 344, 363, 371, 371, 391, 397, 397, 418], "R": [51, 60, 60, 65, 97, 105, 108, 114, 130, 140, 176, 178, 235, 250, 276, 326, 335, 356, 372, 377, 391, 405, 413, 437]}, "dispersion_cm-1": {"(ζ, 0, 0)": {"ζ = 0": [0, 0, 0, 31, 31, 90, 90, 104, 111, 125, 127, 162, 237, 237, 286, 326, 326, 348, 348, 386, 387, 407, 431, 460], "ζ = 1/8*": [10, 32, 40, 51, 73, 84, 92, 104, 117, 124, 129, 159, 238, 240, 284, 328, 331, 348, 351, 380, 390, 405, 429, 456], "ζ = 1/4*": [21, 55, 63, 69, 77, 96, 102, 115, 129, 135, 141, 151, 239, 246, 279, 331, 337, 354, 359, 368, 396, 399, 423, 448], "ζ = 3/8*": [31, 54, 65, 82, 90, 96, 105, 113, 133, 143, 163, 168, 237, 249, 276, 334, 335, 350, 368, 374, 393, 402, 418, 440], "ζ = 1/2": [36, 46, 69, 83, 95, 107, 108, 113, 119, 144, 175, 178, 235, 250, 275, 331, 335, 348, 372, 380, 390, 406, 416, 437]}, "(ζ, ζ, 0)": {"ζ = 0": [0, 0, 0, 31, 31, 90, 90, 104, 111, 125, 127, 162, 237, 237, 286, 326, 326, 348, 348, 386, 387, 407, 431, 460], "ζ = 1/8*": [45, 47, 58, 76, 77, 86, 86, 108, 117, 127, 129, 157, 241, 242, 282, 333, 333, 351, 351, 383, 384, 403, 426, 453], "ζ = 1/4*": [59, 79, 79, 89, 99, 122, 123, 129, 134, 136, 141, 148, 247, 248, 272, 343, 344, 362, 362, 378, 379, 390, 413, 438], "ζ = 3/8*": [46, 78, 79, 115, 120, 126, 132, 141, 150, 163, 165, 171, 249, 249, 263, 345, 346, 367, 368, 374, 389, 390, 397, 424], "ζ = 1/2": [36, 80, 81, 120, 124, 124, 140, 140, 159, 172, 176, 184, 248, 248, 259, 344, 344, 365, 372, 372, 388, 398, 398, 419]}, "(0, 0, ζ)": {"ζ = 0": [0, 0, 0, 31, 31, 90, 90, 104, 104, 125, 127, 162, 237, 237, 286, 326, 326, 348, 348, 386, 386, 408, 431, 460], "ζ = 1/8*": [5, 5, 18, 30, 30, 91, 91, 104, 104, 114, 136, 162, 237, 237, 286, 325, 325, 349, 349, 386, 386, 408, 431, 459], "ζ = 1/4*": [10, 10, 28, 28, 37, 92, 92, 101, 103, 103, 144, 161, 237, 237, 286, 323, 323, 353, 353, 384, 384, 408, 432, 459], "ζ = 3/8*": [15, 15, 24, 24, 54, 87, 95, 95, 101, 101, 150, 158, 237, 237, 286, 322, 322, 356, 356, 383, 383, 408, 433, 458], "ζ = 1/2": [19, 19, 21, 21, 70, 72, 96, 96, 100, 100, 154, 156, 237, 237, 286, 321, 321, 357, 357, 383, 383, 408, 433, 458]}}, "density_of_states": {"bin_width_cm-1": 25, "percent_of_modes": [0, 2, 9, 8, 12, 11, 6, 1, 0, 6, 4, 2, 0, 8, 10, 10, 5, 4, 1]}, "mean_frequency_cm-1": 228, "mean_frequency_by_element_cm-1": {"Pt": 127, "Se": 230, "S": 363}, "debye_temperature_of_the_mean_frequency_K": 438, "widest_gap_cm-1": 51, "branch_groups": [{"branches": 12, "range_cm-1": [0, 184], "kinetic_energy_percent": {"Pt": 92}}, {"branches": 2, "range_cm-1": [235, 252], "kinetic_energy_percent": {"Se": 78, "Pt": 17}}, {"branches": 1, "range_cm-1": [259, 286], "kinetic_energy_percent": {"Se": 84, "Pt": 14}}, {"branches": 9, "range_cm-1": [321, 460], "kinetic_energy_percent": {"S": 93}}], "zero_point_energy_meV_per_atom": 42.4, "vibrational_free_energy_meV_per_atom": {"50 K": 42, "100 K": 38, "200 K": 22, "298 K": -3, "600 K": -123, "1000 K": -340}, "vibrational_entropy_J_per_K_mol_atoms": {"50 K": 3.4, "100 K": 9.8, "200 K": 20.9, "298 K": 29.2, "600 K": 45.5, "1000 K": 58.0}, "isochoric_heat_capacity_J_per_K_mol_atoms": {"50 K": 6.2, "100 K": 12.5, "200 K": 19.4, "298 K": 22.0, "600 K": 24.1, "1000 K": 24.7}, "isochoric_specific_heat_at_298_K_J_per_g_K": 0.185, "mean_on_site_force_constant_N_per_m": {"Pt": 242, "Se": 266, "S": 258}, "rms_displacement_along_one_axis_at_298_K_Å": {"Pt": 0.072, "Se": 0.069, "S": 0.069}, "rms_displacement_along_one_axis_at_0_K_Å": {"Pt": 0.03, "Se": 0.034, "S": 0.041}, "rms_displacement_by_axis_at_298_K_Å": {"Pt": {"c": 0.055, "perpendicular to c": 0.079}, "Se": {"c": 0.053, "perpendicular to c": 0.075}, "S": {"c": 0.054, "perpendicular to c": 0.075}}}, "ground_state": {"method": "r²SCAN", "program": "dft", "energy_above_hull_meV_per_atom": 14, "magnetic_order": "none"}, "notes_on_the_results": {"notes": ["The optical frequencies at Γ are without the shift of the longitudinal modes, which takes none above the highest.", "The zone's boundary is listed only where a wave doubles the cell. The softest mode there has 74% of its kinetic energy on Pt and 17% on Se, and moves the atoms mostly perpendicular to c. Se moves furthest.", "The remaining notes are on the crystal's structure and ground state.", "At its size, the gap in r²SCAN is typically 20 to 40% too narrow, by our tests, and can be under half the real one."]}, "run_times": {"this_property": ["r²SCAN single point (8 atoms, 400 k-points): 27 s on 4 vCPUs (AMD EPYC).", "r²SCAN single point, 40 runs: from 12 s (8 atoms, 400 k-points) to 37 s (16 atoms, 200 k-points) on 16 vCPUs (AMD EPYC), summing to 18 min.", "r²SCAN DFPT permittivity and Born charges with their ground state (8 atoms, 256 k-points, 1,280-point k-mesh for the density and further k-points of its own for the field's response): 47 s on 16 vCPUs (AMD EPYC).", "phonopy, phonon spectrum and thermal properties from given force constants (8 atoms): 2 s on 4 vCPUs (AMD EPYC).", "phonopy, phonon density of states from given force constants (8 atoms): 2 s on 4 vCPUs (AMD EPYC).", "phonopy, phonon dispersion from given force constants (8 atoms): 1 s on 4 vCPUs (AMD EPYC).", "Together these used 5.1 vCPU-hours."]}}